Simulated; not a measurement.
{"formula": "Ba3P2Se8", "space_group": "P2_1/c", "property": "point defect", "of": {"defect": "interstitial Se"}, "method": {"name": "HSE06 supercell at one k-point, with the atoms held where r²SCAN+rVV10 left them after a search in PBEsol, and corrected for its size", "program": "VASP 6.6.1, with our DFT code for the band gap and the permittivities, and pydefect 0.10.1 for the correction"}, "notes": ["Charges from +2 to −2 were calculated, in a supercell of 104 atoms whose images lie 13.8 Å apart. There, at one mean-value k-point, away from Γ, VASP relaxed 16 defect structures with PBEsol, and then, with r²SCAN+rVV10, the best at each charge that the defect held. A relaxation stops, often at its first step in the second functional, once it is predicted to gain under 4 meV more in the first or 8 meV in the second, and that gain is counted. One that runs out of steps may have up to 50 meV left. The size correction (after Kumagai and Oba) uses a static permittivity of 11.2 to 13.6 by axis.", "VASP then ran HSE06 on six of the defect's structures and on the perfect cell, with the atoms held. Those are the states that were stable in r²SCAN or might become so, and the hybrid hasn't tested any other charge. The valence-band top is the perfect cell's highest level, moved by r²SCAN's step from its k-point to the true top, and the gap of 2.0 eV is HSE06's by our DFT code.", "Only its likeliest places were calculated, so a lower one may have been missed. Only the nearest neighbours are listed, so longer bonds may be left out.", "The remaining notes are on the crystal's structure and ground state.", "The gap in r²SCAN+rVV10 is typically 20 to 30% too narrow, by our tests."], "caution": "The crystal's structure or ground state is in some doubt; see the notes after the results.", "values": {"host_band_gap_eV": 2.04, "stable_charges": [2, 0, -2], "transition_levels": [{"charges": "+2/0", "above_valence_band_eV": 0.42, "below_conduction_band_eV": 1.62}, {"charges": "0/-2", "above_valence_band_eV": 1.66, "below_conduction_band_eV": 0.37}]}, "structure": {"cell": {"a": 18.019, "b": 6.888, "c": 12.241, "beta": 89.69}, "sites": [["Ba", "4e", 0.0783, 0.0083, 0.1478], ["Ba", "4e", 0.2545, 0.0682, 0.4719], ["Ba", "4e", 0.4231, 0.516, 0.3271], ["P", "4e", 0.1389, 0.5459, 0.3326], ["P", "4e", 0.3619, 0.0206, 0.1673], ["Se", "4e", 0.0695, 0.716, 0.8975], ["Se", "4e", 0.0908, 0.2309, 0.8927], ["Se", "4e", 0.1248, 0.5472, 0.1537], ["Se", "4e", 0.2486, 0.5856, 0.409], ["Se", "4e", 0.2513, 0.1429, 0.2005], ["Se", "4e", 0.3781, 0.7345, 0.0913], ["Se", "4e", 0.4199, 0.0098, 0.326], ["Se", "4e", 0.421, 0.2345, 0.0646]], "relaxed_in": "r²SCAN+rVV10", "starting_structure": "a calculated one from the Materials Project"}, "ground_state": {"method": "r²SCAN+rVV10", "program": "our DFT code", "energy_above_hull_meV_per_atom": 7, "magnetic_order": "none"}, "notes_on_the_results": {"notes": ["As the Fermi level rises through the gap, the defect's charge goes from +2 to 0, then −2. (+2/0) lies 0.42 eV above the valence-band top and 1.62 eV below the conduction-band bottom. It takes more than one electron at once (negative U), and there the charge +1 lies 0.14 eV higher. (0/−2) lies 1.66 eV above the valence-band top and 0.37 eV below the conduction-band bottom. It takes more than one electron at once (negative U), and there the charge −1 lies 0.53 eV higher.", "Counting from the valence-band top, the study from r²SCAN+rVV10's energies, in the same gap, has (+2/0) at 0.37 eV; (0/−2) at 1.56 eV.", "At a charge of −2, it has 1 P at 2.33 Å and 1 Ba at 3.31 Å, and 3 Se atoms have moved 0.6 to 0.8 Å away from it. At a charge of 0, it has 1 Se at 2.39 Å. At a charge of +2, it has 4 Se at 2.57 to 2.76 Å.", "The remaining notes are on the crystal's structure and ground state.", "Learned potentials relaxed some other structures of this formula and put them higher, and DFT didn't calculate them, so one may still be lower."], "on_the_method": {"known_error": "This sort of defect wasn't checked systematically, but donors' levels deeper than 0.1 eV were 0.3 eV from measured ones on average, and anion vacancies' 0.5 eV."}}, "run_times": {"this_property": ["Our DFT code, r²SCAN single point, 2 runs (52 atoms): 12 s (8 k-points) and 31 s (30 k-points) on 16 vCPUs (AMD EPYC).", "Our DFT code, r²SCAN single point with band energies, 3 runs (52 atoms): from 19 s (8 k-points, bands at 5 k-points) to 51 s (8 k-points, bands at 32 k-points) on 16 vCPUs (AMD EPYC), summing to 1.7 min.", "Our DFT code, HSE06 single point (52 atoms, 4 k-points): 7.3 min on 32 vCPUs (AMD EPYC).", "Our DFT code, r²SCAN DFPT Γ-point phonons, permittivity and Born charges with their ground state (52 atoms, 12 k-points, further k-points of its own for the field's response): 15 min on 16 vCPUs (AMD EPYC).", "pydefect, finite-size charge corrections, 31 runs: 2 to 8 s each on 4 vCPUs, summing to 88 s.", "Its runs, timed or not, include those on the perfect crystal, and the semilocal search for the defect's structures."]}}